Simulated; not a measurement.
{"formula": "As", "space_group": "Im-3m", "property": "orbital make-up of the electronic states", "method": {"name": "r²SCAN, with Löwdin's projections of the states", "program": "our DFT code", "known_error": "In our tests on 61 crystals, our DFT code and VASP agreed within 0.05 eV on a centre and 1 point on a share nine times in ten, but another choice of orbitals often changes a share by 10 to 60% of itself, and typically moves a centre by 0.1 eV, or by 0.3 for an early metal's d and 0.7 for a metal's p."}, "notes": ["Our DFT code projects the states on free atoms' orbitals, made orthogonal by Löwdin's method, and our own script averages over energy, so counts and shares are approximate.", "A shell's centre is the mean energy of the middle 80% of its filled states, over all its element's atoms, and its marks are the means around their 10% and 90% points. Its count includes its share of the bonds, so a formally empty shell has one too.", "Energies are from the Fermi level, and states are counted down to −17 eV. A shell may have gaps between its marks, so its centre is a mean and needn't be a level. Weight in a distant band can pull a mark far out, and the centre too.", "Densities of states are of both spins, and are converged to about 5%, except beside narrow peaks and in dips. Those at the Fermi level are averaged over about 0.1 eV, so beside a steep edge they take in its tail.", "The rest of the states lies in shells that aren't named, such as most elements' outer s, or in no orbital, as between the atoms."], "values": {"filled_shells": {"As 4s": {"electrons_per_atom": 1.9, "centre_eV": -10.5, "lower_mark_eV": -13.9, "upper_mark_eV": -4.1}, "As 4p": {"electrons_per_atom": 3.1, "centre_eV": -3.69, "lower_mark_eV": -10.0, "upper_mark_eV": -0.7}}, "states_at_the_fermi_level_per_eV_per_atom": 0.52, "mean_states_per_eV_per_atom_in_ranges_from_the_fermi_level": {"−1.5 to 0 eV": 0.51, "−0.3 to 0 eV": 0.52, "0 to 0.3 eV": 0.52, "0 to 1.5 eV": 0.53}, "shares_at_the_fermi_level_percent": {"As 4p": 90, "As 4s": 7, "the rest": 3}, "states_at_the_fermi_level_per_eV_per_atom_of_its_element": {"As 4s": 0.035, "As 4p": 0.46}}, "structure": {"cell": {"a": 3.35}, "sites": [["As", "2a", 0, 0, 0]], "relaxed_in": "r²SCAN", "starting_structure": "a calculated one from the Materials Cloud three-dimensional crystals database, as copied in the data set Massive Atomic Diversity"}, "ground_state": {"method": "r²SCAN", "program": "our DFT code", "energy_above_hull_meV_per_atom": 623, "magnetic_order": "none"}, "notes_on_the_results": {"notes": ["Within 1.5 eV of the Fermi level the density of states, per eV and atom and averaged over about 0.1 eV, is highest (0.55) at the upper end of that range. Within 1.5 eV of the Fermi level it is lowest (0.51) at −1.40 eV.", "The remaining notes are on the crystal's structure and ground state.", "The crystal lies 623 meV per atom above another structure of this formula, one from the Materials Project in space group R-3m, whose strongest bonds, judged by their lengths, form layers."]}, "run_times": {"this_property": ["Our DFT code, r²SCAN single point with density of states (1 atom, 15×15×15 k-mesh, 28×28×28 k-mesh for the density of states): 4 s on 4 vCPUs (AMD EPYC)."]}}